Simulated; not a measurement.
{"material": "amorphous Si₄₁H₃₈N₂₁ at 2.170 g/cm³", "nominal_atomic_percent": {"H": 38.0, "N": 21.0, "Si": 41.0}, "how_its_cells_were_made": "Learned potentials (NEPs) cooled 6 melts of about 137 atoms (starting temperature 2900 to 3500 K) at 6.3 to 7.7 K/ps, at the stated density. Of several coolings of each, the amorphous one of lowest energy was annealed by the learned potential PET-MAD. The amorphous ones were 4 from NEP89 and 2 from the NEP fitted to PBEsol. VASP, in r²SCAN+rVV10 without spin, then relaxed each glass's atoms at 0 K. Springs hindered gas molecules from forming while it was hot. The density is an input. So fast a quench leaves far more dangling bonds than a real film has, and the composition may really crystallise or unmix.", "cell": "Number 5 of 6. One cell's values scatter about the glass's.", "atoms_in_the_cell": {"H": 51, "N": 29, "Si": 56}, "structure": {"method": "A learned potential's quench, last relaxed in r²SCAN+rVV10 by our DFT code.", "cubic_cell_side_angstrom": 11.582, "positions_angstrom": {"H": [[9.67, 1.04, 4.56], [11.26, 4.82, 10.8], [11.33, 9.06, 0.65], [3.78, 10.04, 4.8], [0.56, 3.15, 6.94], [10.31, 7.1, 8.91], [8.34, 9.68, 10.78], [2.13, 1.34, 6.57], [2.25, 9.72, 3.15], [4.85, 9.41, 11.52], [4.66, 1.53, 7.03], [1.43, 11.03, 5.03], [10.66, 10.6, 10.96], [9.41, 5.48, 8.13], [2.7, 3.24, 5.31], [7.55, 3.27, 8.8], [8.08, 11.2, 8.66], [2.04, 1.52, 3.46], [3.38, 0.79, 4.91], [10.93, 0.57, 9.11], [9.85, 3.74, 9.28], [6.7, 4.76, 10.41], [8.53, 3.74, 6.71], [3.56, 4.63, 0.49], [4.47, 2.67, 4.73], [5.49, 0.92, 10.77], [5.43, 1.01, 8.37], [1.1, 8.37, 2.27], [7.84, 8.8, 8.75], [4.01, 8.42, 6.14], [2.54, 9.17, 0.8], [6.46, 2.62, 6.85], [11.05, 10.25, 5.4], [1.21, 3.32, 4.59], [7.54, 6.21, 9.04], [3.09, 9.89, 6.51], [1.82, 3.77, 11.01], [0.23, 11.53, 7.16], [5.46, 10.62, 9.61], [0.1, 4.56, 3.69], [2.23, 6.54, 11.41], [5.78, 10.57, 7.86], [10.41, 2.46, 6.26], [0.21, 10.0, 3.39], [10.12, 7.5, 10.8], [0.45, 5.57, 9.3], [0.35, 1.41, 5.09], [6.51, 7.3, 1.59], [7.59, 7.63, 11.06], [9.89, 0.25, 7.07], [3.37, 11.07, 7.59]], "N": [[7.58, 6.08, 6.46], [6.47, 8.23, 5.24], [9.01, 8.98, 4.21], [1.27, 6.4, 5.86], [4.59, 6.27, 10.34], [5.77, 10.29, 6.89], [8.62, 9.82, 6.47], [5.64, 7.66, 7.97], [3.51, 8.82, 9.35], [3.19, 6.45, 7.92], [1.27, 10.49, 9.59], [10.54, 7.87, 6.43], [2.18, 6.29, 3.26], [10.3, 5.19, 5.69], [4.69, 3.25, 10.06], [3.0, 3.66, 7.85], [10.3, 9.69, 8.56], [10.99, 7.13, 3.79], [1.03, 8.13, 8.15], [3.91, 5.46, 5.54], [0.66, 5.38, 8.33], [2.46, 1.55, 9.81], [9.16, 7.8, 1.6], [4.51, 1.23, 7.99], [8.22, 6.35, 3.77], [0.0, 6.5, 1.16], [2.62, 10.45, 7.23], [2.07, 3.8, 4.75], [5.48, 4.97, 8.04]], "Si": [[3.72, 6.9, 2.53], [7.92, 1.44, 2.21], [7.33, 1.81, 5.95], [5.09, 3.27, 3.51], [6.8, 11.01, 1.8], [8.15, 10.95, 11.52], [7.62, 2.78, 0.38], [3.23, 9.3, 2.12], [1.95, 2.07, 2.07], [1.15, 2.71, 10.18], [5.01, 5.56, 4.15], [1.12, 0.27, 0.88], [4.34, 11.37, 4.4], [11.16, 10.77, 9.59], [4.55, 11.28, 2.14], [7.31, 2.85, 3.9], [10.57, 7.79, 0.59], [10.47, 4.01, 4.37], [8.56, 4.84, 0.88], [9.0, 5.13, 6.77], [11.13, 1.77, 11.56], [10.91, 1.66, 3.97], [8.58, 4.7, 3.2], [3.67, 2.43, 8.92], [10.93, 4.96, 0.67], [6.29, 11.35, 5.55], [1.45, 0.05, 6.37], [2.06, 9.37, 8.62], [8.98, 1.38, 10.77], [5.37, 4.78, 9.77], [9.98, 9.27, 5.62], [1.57, 6.61, 7.56], [11.34, 11.21, 2.65], [6.64, 6.26, 7.87], [11.44, 3.07, 1.86], [8.9, 2.66, 8.91], [9.35, 7.57, 3.31], [7.6, 9.53, 5.08], [3.95, 5.04, 7.24], [11.19, 6.62, 5.44], [5.42, 8.63, 6.57], [8.6, 9.91, 8.15], [0.72, 7.01, 2.65], [1.22, 3.76, 8.11], [5.42, 2.3, 11.33], [7.77, 7.04, 0.82], [3.59, 6.09, 0.22], [4.23, 7.31, 8.97], [4.21, 2.05, 1.7], [6.97, 6.59, 4.92], [2.36, 11.53, 10.52], [9.4, 1.63, 6.94], [2.3, 5.49, 4.82], [9.14, 11.06, 2.01], [10.89, 8.16, 8.09], [4.27, 10.07, 10.32]]}}, "density": {"method": "It's an input.", "g_per_cm3": 2.17}, "pressure": {"method": "The static pressure at that density, in r²SCAN+rVV10 by our DFT code.", "known_error": "It was within 1.5 GPa of VASP's in 19 films. It depends on the quench, and isn't a prediction of a deposited film's stress.", "gpa": 3.8}, "thermal_conductivity": {"method": "Calculated by the harmonic theory of Allen and Feldman, in r²SCAN+rVV10 without spin, by our plane-wave PAW DFT code. That relaxed the cell's atoms again at its volume, to 0.003 eV/Å, and found its force constants by perturbation theory, at 500 eV and the k-point (¼, ¼, ¼). They were interpolated to 4×4×4 wavevectors, with the long-ranged forces of the Born charges. A mode's diffusivity sums its couplings to the others by the heat flux, and we gave that sum's delta function a Gaussian's standard deviation of 1.4 meV, which is four spacings of the lower half of the modes. The modes have Bose–Einstein statistics, and the structure is frozen at every temperature. Anharmonicity, the long free paths of sound waves, any electrons' heat and a film's interfaces are left out.", "known_error": "It failed its check, and can read far too low. For 17 films of silicon nitride, silicon and carbon at room temperature, it gave a median 0.7 of the measured value, and 0.4 to 1.0 for eight in ten. It told them apart no better than one constant does. Hydrogenated silicon came out at a third of the measured value, and a bulk diamond-like carbon at under a tenth. Three carbon films read 0.8 to 1.5 at room temperature, and 0.4 to 0.9 at 100 K.", "at_300_k_w_per_m_k": 0.614, "along_x_y_and_z_at_300_k_w_per_m_k": [0.644, 0.632, 0.565], "by_temperature_w_per_m_k": {"100 K": 0.316, "150 K": 0.431, "200 K": 0.511, "250 K": 0.57, "300 K": 0.614, "400 K": 0.673, "500 K": 0.709, "600 K": 0.731}}, "dielectric_response": {"method": "Perturbation theory in r²SCAN+rVV10 by our DFT code, on a shifted 2×2×2 mesh, with the ions' part from the harmonic modes at Γ. One soft mode can dominate that part in a cell.", "known_error": "These weren't checked against measurements, and defect levels in a quenched cell's gap can inflate them. In 16 cells the electronic constant was a median 7% above that of a method in VASP, and the static one 11%.", "electronic_dielectric_constant": 5.98, "static_dielectric_constant": 8.82, "mean_born_charges_e": {"H": -0.38, "N": -2.6, "Si": 1.7}}, "run_times": ["r²SCAN+rVV10 relaxation, perturbation theory with a field and Allen–Feldman sums in our DFT code (136 atoms): 1,730 s on 16 vCPUs (AMD EPYC)."]}